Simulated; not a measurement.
{"material": "amorphous Si₆₆N₃₄ at 2.551 g/cm³", "nominal_atomic_percent": {"N": 34.0, "Si": 66.0}, "how_its_cells_were_made": "Learned potentials (NEPs) cooled 6 melts of about 100 atoms (starting temperature 3000 to 3900 K) at 5.3 to 97 K/ps, at the stated density. Of several coolings of each, the amorphous one of lowest energy was annealed by the learned potential PET-MAD. The amorphous ones were 6 from NEP89. VASP, in r²SCAN+rVV10 without spin, then relaxed each glass's atoms at 0 K. Springs hindered gas molecules from forming while it was hot. The density is an input. So fast a quench leaves far more dangling bonds than a real film has, and the composition may really crystallise or unmix.", "cell": "Number 2 of 6. One cell's values scatter about the glass's.", "atoms_in_the_cell": {"N": 34, "Si": 66}, "structure": {"method": "A learned potential's quench, last relaxed in r²SCAN+rVV10 by our DFT code.", "cubic_cell_side_angstrom": 11.489, "positions_angstrom": {"N": [[3.0, 1.52, 10.52], [0.87, 4.33, 6.33], [1.53, 4.03, 9.88], [5.54, 6.66, 10.93], [10.15, 3.88, 10.66], [6.25, 2.12, 3.83], [1.11, 4.63, 3.34], [4.58, 1.71, 5.96], [1.21, 0.11, 4.23], [4.14, 0.25, 8.36], [3.61, 5.17, 6.83], [9.55, 6.47, 11.09], [7.77, 5.39, 4.23], [2.72, 6.52, 10.6], [2.7, 2.7, 7.93], [7.57, 0.67, 1.69], [7.81, 2.84, 8.35], [1.86, 4.68, 1.02], [5.06, 1.51, 1.15], [10.34, 1.4, 0.67], [9.37, 4.22, 6.42], [1.43, 2.1, 2.2], [10.65, 5.94, 4.69], [8.43, 1.62, 10.62], [7.3, 4.29, 10.88], [1.96, 6.53, 5.05], [5.75, 1.96, 9.98], [3.86, 3.66, 2.7], [4.87, 5.61, 4.45], [8.88, 4.68, 1.73], [4.29, 4.06, 11.17], [3.73, 1.03, 3.45], [6.09, 5.06, 1.81], [6.56, 3.99, 6.18]], "Si": [[0.78, 5.31, 4.89], [7.35, 9.14, 6.13], [1.92, 2.38, 9.46], [1.4, 9.6, 9.13], [2.18, 0.66, 2.87], [1.31, 8.15, 5.11], [9.46, 3.37, 2.87], [6.82, 7.73, 10.3], [4.8, 2.16, 2.76], [5.77, 9.27, 2.6], [3.82, 9.78, 11.14], [3.03, 11.37, 9.68], [8.82, 8.87, 4.34], [2.19, 9.43, 6.87], [4.02, 7.43, 11.33], [6.05, 11.43, 1.18], [9.08, 9.74, 7.78], [5.81, 5.0, 0.04], [7.82, 8.0, 2.37], [4.12, 0.3, 4.96], [4.08, 7.51, 2.17], [8.77, 0.59, 0.47], [5.78, 0.5, 8.96], [3.62, 6.28, 5.57], [10.52, 7.56, 5.38], [10.08, 2.17, 10.62], [7.6, 5.64, 2.51], [7.44, 1.35, 7.39], [8.96, 4.84, 11.47], [8.67, 7.92, 0.16], [5.48, 9.9, 4.9], [1.31, 7.62, 10.56], [9.34, 4.78, 4.76], [11.11, 11.44, 3.48], [9.34, 0.22, 6.6], [8.99, 11.25, 4.38], [11.32, 10.0, 1.58], [4.64, 5.26, 2.79], [0.62, 7.85, 1.38], [11.45, 1.15, 9.1], [11.32, 4.45, 9.45], [4.49, 2.26, 11.12], [2.21, 10.36, 1.39], [10.77, 6.69, 9.76], [7.82, 1.54, 3.19], [11.31, 1.35, 6.79], [2.65, 4.83, 10.98], [9.81, 7.52, 7.7], [4.27, 8.4, 6.3], [1.88, 0.06, 5.91], [6.27, 7.26, 6.83], [2.41, 4.15, 7.1], [7.74, 6.47, 8.36], [10.69, 10.44, 9.42], [11.14, 1.86, 2.14], [6.15, 2.38, 5.64], [6.36, 5.48, 5.3], [2.21, 8.58, 2.93], [2.17, 3.62, 2.37], [7.86, 4.22, 7.35], [0.76, 5.6, 1.95], [9.68, 10.01, 11.44], [7.29, 2.74, 10.0], [10.91, 3.63, 7.12], [3.42, 1.32, 7.17], [6.09, 10.22, 10.59]]}}, "density": {"method": "It's an input.", "g_per_cm3": 2.55}, "pressure": {"method": "The static pressure at that density, in r²SCAN+rVV10 by our DFT code.", "known_error": "It was within 1.5 GPa of VASP's in 19 films. It depends on the quench, and isn't a prediction of a deposited film's stress.", "gpa": -2.2}, "thermal_conductivity": {"method": "Calculated by the harmonic theory of Allen and Feldman, in r²SCAN+rVV10 without spin, by our plane-wave PAW DFT code. That relaxed the cell's atoms again at its volume, to 0.003 eV/Å, and found its force constants by perturbation theory, at 500 eV and the k-point (¼, ¼, ¼). They were interpolated to 4×4×4 wavevectors. The long-ranged forces of the Born charges are left out in this cell, where the filled and empty levels at that k-point, which may be a defect's, lie within 0.5 eV, and the levels there are smeared by 0.05 eV. A mode's diffusivity sums its couplings to the others by the heat flux, and we gave that sum's delta function a Gaussian's standard deviation of 1.4 meV, which is four spacings of the lower half of the modes. The modes have Bose–Einstein statistics, and the structure is frozen at every temperature. Anharmonicity, the long free paths of sound waves, any electrons' heat and a film's interfaces are left out.", "known_error": "It failed its check, and can read far too low. For 17 films of silicon nitride, silicon and carbon at room temperature, it gave a median 0.7 of the measured value, and 0.4 to 1.0 for eight in ten. It told them apart no better than one constant does. Hydrogenated silicon came out at a third of the measured value, and a bulk diamond-like carbon at under a tenth. Three carbon films read 0.8 to 1.5 at room temperature, and 0.4 to 0.9 at 100 K.", "cautions": ["Some of these results are doubtful; see the notes after them."], "at_300_k_w_per_m_k": 0.913, "along_x_y_and_z_at_300_k_w_per_m_k": [0.982, 0.864, 0.893], "by_temperature_w_per_m_k": {"100 K": 0.447, "150 K": 0.645, "200 K": 0.774, "250 K": 0.857, "300 K": 0.913, "400 K": 0.979, "500 K": 1.01, "600 K": 1.03}, "notes_on_the_results": {"cautions": ["In this cell, halving or doubling the Gaussian changes the value at 100 K by 17%."]}}, "run_times": ["r²SCAN+rVV10 relaxation, perturbation theory and Allen–Feldman sums in our DFT code (100 atoms): 585 s on 16 vCPUs (AMD EPYC)."]}